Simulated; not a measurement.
{"formula": "Ni12Sn3Sb", "space_group": "P4/mmm", "property": "electric field gradients and quadrupole couplings", "method": {"name": "r²SCAN", "program": "our DFT code", "known_error": "In our tests on 74 crystals, 83 quadrupole couplings of various elements lay typically 10% from the measured ones, and within 25% four times in five, though small ones can be far off."}, "notes": ["The gradients are for atoms at rest. Vzz is the tensor's principal value of largest size. A coupling is the size of eQVzz/h, for the isotope's tabulated quadrupole moment Q (Stone, IAEA, INDC(NDS)-0833, 2021). A site's number counts its element's sites in the structure's order.", "Spin–orbit coupling is left out, which can move the gradients at and beside Sn and Sb. In our tests it moved some heavy elements' by next to nothing, and Bi's in Bi₂Se₃ by over half."], "caution": "Some of these results are doubtful; see the notes after them.", "structure": {"cell": {"a": 3.689, "c": 14.746}, "sites": [["Ni", "1a", 0, 0, 0], ["Ni", "1b", 0, 0, 0.5], ["Ni", "2g", 0, 0, 0.2514], ["Ni", "4i", 0, 0.5, 0.1251], ["Ni", "4i", 0, 0.5, 0.3761], ["Sn", "1c", 0.5, 0.5, 0], ["Sn", "2h", 0.5, 0.5, 0.2491], ["Sb", "1d", 0.5, 0.5, 0.5]], "relaxed_in": "r²SCAN", "starting_structure": "a calculated one from the Alexandria database"}, "values": {"sites": {"Ni1": {"Vzz_1e21_V_per_m2": -4.2, "asymmetry": 0.0, "isotope": "61Ni", "quadrupole_coupling_size_MHz": 16.4, "highest_NQR_line_MHz": 8.22}, "Ni2": {"Vzz_1e21_V_per_m2": -5.46, "asymmetry": 0.0, "isotope": "61Ni", "quadrupole_coupling_size_MHz": 21.4, "highest_NQR_line_MHz": 10.7}, "Ni3": {"Vzz_1e21_V_per_m2": -4.28, "asymmetry": 0.0, "isotope": "61Ni", "quadrupole_coupling_size_MHz": 16.8, "highest_NQR_line_MHz": 8.38}, "Ni4": {"Vzz_1e21_V_per_m2": -4.26, "asymmetry": 0.01, "isotope": "61Ni", "quadrupole_coupling_size_MHz": 16.7, "highest_NQR_line_MHz": 8.34}, "Ni5": {"Vzz_1e21_V_per_m2": -4.82, "asymmetry": 0.06, "isotope": "61Ni", "quadrupole_coupling_size_MHz": 18.9, "highest_NQR_line_MHz": 9.45}, "Sn1": {"Vzz_1e21_V_per_m2": -0.03}, "Sn2": {"Vzz_1e21_V_per_m2": -0.04}, "Sb": {"Vzz_1e21_V_per_m2": 0.37, "asymmetry": 0.0, "Vzz_axis": "along c", "isotope": "121Sb", "quadrupole_coupling_size_MHz": 4.92, "highest_NQR_line_MHz": 1.48}}}, "ground_state": {"method": "r²SCAN", "program": "our DFT code", "energy_above_hull_meV_per_atom": 5, "magnetic_order": "none"}, "notes_on_the_results": {"notes": ["At Sb, a coarser mesh of k-points changes the gradient by 5%.", "By Löwdin's projections, Sb's p orbital along the axis of Vzz holds 1.18 electrons, and the two across it 1.19 each on average. These counts move charge from anions to cations, so they compare only between sites with like neighbours, and to about 0.03 electron. In our tests an imbalance of under 0.2 electron followed the gradient poorly.", "The gradient at Ni1, Ni2, Ni3, Ni4 and Ni5 is less sure than the known error says. In our repeats of gradients over 0.3 × 10²¹ V/m² that passed our other checks, our DFT code's and VASP's sizes differed by over a quarter at 17 of 48 sites of Ni and 12 of 44 of Ir, against 4% of all others.", "At Ni1, Ni2, Ni3, Ni4, Ni5, Sn1 and Sn2, a coarser mesh of k-points may change the gradient by up to a quarter, or by 0.04 × 10²¹ V/m² where it is small.", "At Sn1 the asymmetry comes out as 0.00. Only Vzz is given as a value, and it shows only that the gradient is near zero, since in a metal so small a one may be mostly the k-mesh's noise.", "At Sn2 the asymmetry comes out as 0.00. Only Vzz is given as a value, and it shows only that the gradient is near zero, since in a metal so small a one may be mostly the k-mesh's noise."]}, "run_times": {"this_property": ["Our DFT code, r²SCAN single point with electric field gradients (16 atoms, 864 k-points): 23 s on 16 vCPUs (AMD EPYC).", "Our DFT code, r²SCAN single point with electric field gradients (16 atoms, 484 k-points): 42 s on 4 vCPUs (AMD EPYC).", "Our DFT code, r²SCAN single point (16 atoms, 1,014 k-points): 44 s on 16 vCPUs (AMD EPYC).", "Together these used 21 vCPU-minutes."]}}